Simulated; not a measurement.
{"formula": "BaAu11", "space_group": "I4_1/amd", "property": "relaxed structure and formation energy", "method": {"name": "r²SCAN", "program": "dft", "known_error": "On alloys and other crystals with few anions or none in our tests, it missed measured formation enthalpies by 0.05 eV per atom and volumes by 1.5% on average. Its competing phases and elements may have used any of our builds. Put on one zero, their energies agreed within 0.13 meV per atom in nine of ten, but about one magnetic run in fifty ended in another state."}, "notes": ["A learned potential took the relaxation's first steps, and DFT finished it. No distortion of lower symmetry was looked for, except any that an order of spins or orbitals brings, so the crystal may be unstable against one.", "The values with spin–orbit coupling rest on a further run, with no atom moved. All the others leave it out.", "The hull is built from a list of measured and predicted phases of these elements, in the same method. Most of those were relaxed by a learned potential and then loosely by DFT, which in a few left the potential's cell as it was.", "In our tests the cohesive energies of 22 transition metals missed by 0.4 eV per atom on average, and a compound carries its elements' errors in proportion.", "The states at the Fermi level are averaged over about 0.1 eV.", "A label such as Au1 counts that element's sites, in the structure's order.", "The formation energy is relative to bcc Ba and fcc Au.", "Our list of phases has no other structure of this formula, so none was compared."], "structure": {"origin_choice": 2, "cell": {"a": 11.399, "c": 7.457}, "sites": [["Ba", "4a", 0, 0.75, 0.125], ["Au", "4b", 0, 0.25, 0.375], ["Au", "8d", 0, 0, 0.5], ["Au", "32i", 0.1203, 0.0409, 0.1792]], "relaxed_in": "r²SCAN", "before_relaxation": {"source": "a calculated one from the Alexandria database", "space_group": "I4_1/amd", "origin_choice": 2, "cell": {"a": 11.492, "c": 7.582}, "sites": [["Ba", "4a", 0, 0.75, 0.125], ["Au", "4b", 0, 0.25, 0.375], ["Au", "8d", 0, 0, 0.5], ["Au", "32i", 0.1205, 0.0413, 0.1795]]}}, "values": {"formation_energy_eV_per_atom": -0.234, "energy_above_hull_meV_per_atom": 15, "cohesive_energy_eV_per_atom": 3.54, "band_gap_eV": 0.0, "states_at_fermi_level_per_eV_per_atom": 0.29, "unenhanced_sommerfeld_coefficient_mJ_per_K2_per_mol_of_atoms": 0.69, "density_g_per_cm3": 15.79, "volume_Å3_per_atom": 20.19, "magnetic_order": "none", "formation_energy_with_spin_orbit_eV_per_atom": -0.231, "band_gap_with_spin_orbit_eV": 0.0, "states_at_fermi_level_with_spin_orbit_per_eV_per_atom": 0.31, "dimensions_of_bonding": 3, "is_polar": false, "nearest_neighbours_Å": {"Au–Au": 2.74, "Ba–Au": 3.57}, "neighbours": {"Ba": "22 Au at 3.57 to 3.99 Å", "Au1": "12 Au (4 at 3.00 and 8 at 3.11 Å) and 2 Ba at 3.73 Å", "Au2": "10 Au (4 at 2.80, 4 at 2.85 and 2 at 3.00 Å) and 2 Ba at 3.99 Å", "Au3": "10 Au at 2.74 to 3.25 Å and 2 Ba at 3.57 and 3.61 Å"}, "lowest_mixture_of_other_formulas": [{"formula": "BaAu13", "space_group": "Fm-3c", "share_of_atoms": 0.648, "formation_energy_eV_per_atom": -0.215, "structure_is_by_analogy": true}, {"formula": "Ba2Au17", "space_group": "R-3m", "share_of_atoms": 0.352, "formation_energy_eV_per_atom": -0.313, "structure_is_from": "Alexandria"}], "energy_above_that_mixture_meV_per_atom": 15}, "notes_on_the_results": {"notes": ["The relaxed crystal is itself among the listed phases, one from Alexandria.", "No lower state came from starting with parallel spins."]}, "run_times": {"relaxation_and_ground_state": ["The learned potential PET-MAD, first guess at the structure, which DFT may not use (24 atoms): 12 s on 4 vCPUs (Intel Xeon).", "r²SCAN single point, 2 runs (24 atoms): 47 s (81 k-points, light settings) and 51 s (3×3×3 k-mesh, spin-polarised) on 4 vCPUs (Intel Xeon).", "r²SCAN single point, 3 runs (24 atoms): from 16 s (81 k-points, spin-polarised, light settings) to 19 s (180 k-points) on 16 vCPUs (Intel Xeon), summing to 53 s.", "r²SCAN relaxation (24 atoms, 96 k-points, 5 steps): 20 s on 16 vCPUs (Intel Xeon).", "r²SCAN single point with band energies (24 atoms, 96 k-points, bands at 72 k-points): 38 s on 16 vCPUs (Intel Xeon).", "r²SCAN single point with density of states (24 atoms, 45 k-points, 360-point k-mesh for the density of states): 30 s on 16 vCPUs (Intel Xeon).", "r²SCAN+SOC single point with density of states (24 atoms, 45 k-points, 360-point k-mesh for the density of states): 93 s on 16 vCPUs (Intel Xeon).", "Together these used 70 vCPU-minutes."]}}